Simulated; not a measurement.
{"formula": "LiCaRuF6", "space_group": "P-31c", "property": "refractive index and optical absorption", "method": {"name": "r²SCAN by independent particles, moved to HSE06's gap, without excitons, local fields, phonons or spin–orbit coupling", "program": "dft", "known_error": "We have no test on magnets, and in our tests on 54 other crystals with direct gaps over 1.2 eV, it missed the refractive index measured below the gap by 3% on average."}, "notes": ["The onsets share the error of HSE06's gap. In our one test on a magnet of a 4d or 5d metal HSE06's gap was about 2 eV wider than the measured one, and in 44 magnetic insulators of 3d metals it missed by 0.7 eV on average.", "The remaining notes are on the crystal's structure and ground state.", "r²SCAN can choose the wrong magnetic order, or give one to a crystal that really has none."], "caution": "Some of these results are doubtful; see the notes after them.", "values": {"refractive_index_at_long_wavelengths": 1.54, "electronic_permittivity": 2.36, "refractive_index_at_589_nm": 1.55, "refractive_index_at_589_nm_by_polarisation": {"across c": 1.56, "along c": 1.53}, "birefringence_at_long_wavelengths": 0.023, "birefringence_at_589_nm": 0.024, "abbe_number": 56, "onset_of_direct_absorption_at_1_per_μm_eV": 4.8, "onset_above_band_gap_eV": 1.99, "onset_of_direct_absorption_at_10_per_μm_eV": 7.03, "direct_absorption_at_589_nm_per_μm": 0, "efficiency_of_an_ideal_solar_cell_0.5_μm_thick_by_direct_absorption_percent": 0.8}, "structure": {"cell": {"a": 5.193, "c": 9.809}, "sites": [["Li", "2c", "1/3", "2/3", 0.25], ["Ca", "2b", 0, 0, 0], ["Ru", "2d", "2/3", "1/3", 0.25], ["F", "12i", 0.0036, 0.3509, 0.6386]], "relaxed_in": "r²SCAN", "starting_structure": "a calculated one from the Alexandria database"}, "ground_state": {"method": "r²SCAN", "program": "dft", "energy_above_hull_meV_per_atom": 36, "magnetic_order": "ferromagnetic", "kind_of_order_is_decided_in_this_method": false}, "notes_on_the_results": {"notes": ["Every transition is moved up by 1.92 eV, which makes the least direct gap 2.81 eV, as in HSE06. That is also its band gap.", "The transition across r²SCAN's least direct gap, at Γ, is forbidden or nearly so: its Kane energy 2|p|²/m is under 0.01 eV. No transition at that point up to 3.0 eV higher has a mean Kane energy of 1 eV.", "Direct absorption that is under 1 per μm, but can still matter in a thick piece, begins at the least direct gap of 2.81 eV.", "The polarisations' onsets lie close together: their spread, from where one reaches 1 per μm to where all do, is 0.06 eV.", "Up to 10 eV, the mean ε₂, smoothed by 0.1 eV, has a peak of 0.82 at 7.5 eV.", "Sunlight (AM1.5G) offers 3.0 mA/cm² above the band gap of 2.81 eV, of which a film 500 nm thick on a mirror, with no reflection at its front, absorbs 0.4. With only the radiative loss of a perfect absorber with that gap, a film's efficiency would be 0.8%. That is as uncertain as the absorption near the edge.", "The shift exceeds the gap that it corrects, so the strength of the absorption near the edge is uncertain. Where that absorption is strong, the index is uncertain too, even at long wavelengths. In a magnet one shift for all transitions is crude, and those within an ion's own shell, which colour many such crystals, are missing.", "The remaining notes are on the crystal's structure and ground state.", "The magnetic order is undecided, since the lowest states are too close to rank with confidence.", "Without a U, the gap in r²SCAN of a compound with moments on an open d shell can be several times too narrow.", "The ground state leaves out spin–orbit coupling, which is strong on Ru, and can change or remove the moments, and with them the order and any gap."]}, "run_times": {"this_property": ["HSE06 single point with band energies (18 atoms, 48 k-points, bands at 3 k-points, spin-polarised): 26 s on 16 vCPUs (AMD EPYC).", "r²SCAN single point with independent-particle optics (18 atoms, 196 k-points, 143 bands, k·p interpolation between the k-points, spin-polarised): 33 s on 16 vCPUs (Intel Xeon).", "r²SCAN single point with independent-particle optics (18 atoms, 196 k-points, 1 k-point for the optics, 44 empty bands, spin-polarised): 22 s on 16 vCPUs (Intel Xeon).", "Together these used 22 vCPU-minutes."]}}